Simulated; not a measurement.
{"material": "amorphous SiO₂/largely crystalline HfO₂ with an oxide layer of 50% In and 50% Na", "family": "dipole layers between amorphous silica and largely crystalline hafnia", "design": {"dopant": "Na", "codopant": "In", "share": 50}, "added_cations_1e14_per_cm2": {"In": 3.63, "Na": 3.63}, "method": "Learned potentials made this structure. NEP89 quenched the two films, and PET-MAD relaxed them, and then, with every mass set to 25 u, melted the middle of the stack at 5000 K, held it at 3200 K for 4.5 ps, cooled it to 1400 K in 9 ps and then to 100 K, and relaxed it. r²SCAN at 500 eV (PAW, Γ point, dipole correction) then relaxed it for up to 12 steps, towards 0.12 eV/Å. Atoms tagged 0 stayed where the potentials put them, and those tagged 2 moved as one body. The undoped stacks' and crystalline oxides' values were calculated beforehand in the DFT code, with the same PAW files. A threshold shift is the vacuum step of a blank, which is the same stack with a layer of HfO₂, less this stack's.", "check_against_measurements": "This method missed its check: for six elements, differences between mean shifts were 0.32 V off, where 0.25 was allowed and predicting no change gives 0.44. That supports a large change's direction, and not its size. The other quantities are unchecked. No measured shift was compared for In. No measured shift was compared for Na.", "limits": "There is no silicon channel, gate metal or fixed charge, and the layer was put at the interface by hand. The potentials have no explicit long-range electrostatics. PET-MAD's energies favour large dipoles more than r²SCAN's do, so it probably exaggerates differences between layers. The slab's free faces can set its gap. The melt's height is fixed by an assumed volume for each oxide, which the added thickness mostly repeats.", "note": "This is one small glass. Its step scatters from glass to glass by 0.6 to 1.2 V, depending on the layer, so only the mean of many is a prediction. A state's shares are as the DFT code divides it among the atoms, and another division would give other shares.", "zero_of_the_shifts": "The blank only adds HfO₂ to HfO₂, which should shift nothing, yet its vacuum step lies 0.26 ± 0.05 V from that of the stack with no layer, for an unknown cause. So the zero of these shifts is unsure by about that much, and those from the blank were mostly more negative than the measured ones.", "threshold_shift_of_all_cells_V": {"mean": -0.918, "standard_error": 0.085, "cells": 128, "mean_from_the_stack_with_no_layer": -0.653}, "r2SCAN": {"vacuum_step_hafnia_less_silica_eV": 0.315, "slab_gap_eV": 2.952, "highest_filled_state_shares": {"O": 0.95, "Si": 0.0, "Hf": 0.04, "Na": 0.0, "In": 0.0}, "lowest_empty_state_shares": {"O": 0.55, "Si": 0.02, "Hf": 0.06, "Na": 0.04, "In": 0.33}, "threshold_shift_V": -1.933, "largest_force_left_eV_per_angstrom": 0.105, "dopants": {"In": {"effective_coordination_number": 4.43, "oxygen_bond_angstrom": 2.113, "share_of_its_oxygens_on_Si": 0.27, "share_of_its_oxygens_on_Hf": 0.73}, "Na": {"effective_coordination_number": 4.52, "oxygen_bond_angstrom": 2.488, "share_of_its_oxygens_on_Si": 0.67, "share_of_its_oxygens_on_Hf": 0.48}}, "Si_O_Si_bridges": 43, "oxygens_on_one_Si": 10, "O_O_bonds": 0}, "structure_from_the_learned_potentials": {"cell_angstrom": [10.5, 10.5, 28.0], "elements": "O O O O Si O Si O O O O O Si O O Si Si Si O Si Si O O O Si O Si O O Si O O O Si O O O O O Si Si O O Si O O O O O Si Si O O O O O O Si Si O Si O O O Si Si O O Si O O Si O O Hf Hf O O O O O O O O O Hf Hf O Hf O Hf Hf Hf Hf O O Hf O Hf O O O O O O O O Hf Hf O Hf Hf Hf O O O Hf O O O O O O Hf O Hf O O O O O O Hf Hf O O O Hf O O O O Hf Hf O Na Na Na In O O O In O In O O O Na In", "tags": "1011000011011110101110010000111011011111000100010111010000001110010100101121121211222112121112222122121112122222112222212112111112122121111222121111111111111111", "positions_angstrom": [[2.43, 6.884, 10.355], [8.443, 6.073, 7.676], [9.45, 9.03, 13.885], [5.264, 10.169, 11.736], [9.724, 2.888, 8.157], [2.887, 0.908, 7.862], [4.263, 3.494, 6.829], [10.034, 6.24, 5.666], [0.738, 9.29, 9.989], [9.352, 1.074, 11.778], [4.219, 4.968, 6.163], [10.263, 6.476, 10.02], [3.745, 1.696, 9.032], [4.603, 5.293, 10.047], [1.12, 5.226, 12.011], [7.697, 0.242, 5.687], [8.44, 2.066, 10.939], [8.454, 5.959, 6.043], [7.519, 0.462, 14.468], [2.347, 4.593, 12.923], [4.966, 5.798, 11.534], [3.634, 6.554, 8.024], [2.22, 6.694, 5.86], [9.18, 2.06, 9.455], [1.938, 1.7, 6.775], [7.77, 4.581, 5.452], [6.352, 8.117, 5.946], [4.83, 7.526, 5.802], [7.939, 5.616, 10.223], [5.993, 0.352, 10.416], [8.473, 3.532, 11.638], [3.028, 2.708, 6.073], [8.918, 8.734, 8.817], [9.118, 5.673, 9.108], [8.655, 2.882, 6.97], [6.896, 1.603, 10.867], [5.256, 7.405, 11.393], [3.77, 5.325, 12.519], [1.555, 0.273, 12.153], [7.855, 5.03, 11.78], [7.491, 9.409, 8.33], [9.236, 10.458, 5.243], [0.541, 7.594, 7.761], [1.58, 9.36, 11.406], [6.641, 9.567, 5.214], [3.904, 3.24, 8.422], [10.012, 4.357, 8.792], [6.903, 9.676, 9.801], [6.643, 8.289, 7.529], [3.242, 5.822, 9.375], [0.39, 8.251, 13.946], [3.145, 9.12, 11.063], [7.672, 0.173, 7.321], [0.867, 8.212, 12.351], [0.144, 10.117, 7.528], [0.609, 8.67, 5.36], [5.844, 3.1, 6.658], [0.024, 8.908, 8.609], [0.727, 7.261, 6.16], [7.322, 1.73, 5.135], [1.185, 5.841, 10.525], [2.274, 3.02, 12.626], [1.95, 4.786, 9.472], [1.306, 0.767, 5.603], [0.179, 10.134, 5.898], [4.424, 8.699, 11.949], [0.671, 2.4, 7.576], [8.574, 5.936, 12.879], [3.73, 6.478, 6.427], [7.495, 7.1, 5.4], [5.123, 0.84, 9.148], [7.357, 3.101, 6.041], [10.276, 4.884, 16.317], [7.316, 4.278, 15.352], [7.226, 7.478, 22.437], [3.721, 3.993, 18.549], [9.731, 9.938, 16.591], [8.373, 2.228, 22.865], [3.638, 0.288, 14.294], [8.7, 3.98, 21.052], [9.917, 2.369, 19.303], [7.298, 1.888, 18.819], [3.123, 5.725, 22.863], [0.726, 3.976, 20.859], [0.687, 9.228, 22.818], [2.643, 0.113, 18.895], [1.051, 0.163, 16.11], [8.375, 9.226, 22.865], [7.144, 3.295, 17.099], [5.974, 3.98, 20.852], [3.656, 8.814, 15.343], [3.332, 1.39, 12.586], [1.876, 6.93, 19.184], [7.226, 3.978, 22.439], [3.129, 9.232, 22.861], [5.933, 9.23, 22.806], [4.565, 9.23, 21.332], [10.358, 5.907, 19.157], [9.817, 9.229, 21.343], [3.128, 2.229, 22.861], [5.019, 2.207, 13.387], [3.445, 3.978, 21.044], [7.379, 10.021, 17.763], [9.627, 9.354, 19.227], [2.96, 10.15, 16.866], [3.449, 7.479, 21.052], [0.986, 0.896, 17.967], [4.565, 2.23, 21.332], [7.229, 0.477, 22.438], [0.684, 2.23, 22.82], [9.816, 2.23, 21.344], [1.978, 3.977, 22.442], [5.556, 0.887, 14.803], [0.522, 1.417, 14.746], [8.698, 7.482, 21.047], [5.928, 5.729, 22.809], [1.978, 7.478, 22.443], [5.975, 7.477, 20.85], [0.728, 7.481, 20.858], [9.005, 2.364, 16.948], [3.448, 0.481, 21.045], [5.311, 4.263, 17.536], [3.313, 6.989, 15.97], [1.983, 0.478, 22.444], [3.71, 5.864, 19.279], [5.873, 0.583, 18.484], [4.061, 2.003, 19.091], [5.601, 9.394, 15.539], [8.128, 4.661, 18.174], [0.681, 5.733, 22.81], [2.055, 8.85, 19.255], [8.371, 5.731, 22.862], [4.562, 5.728, 21.334], [1.632, 5.827, 16.015], [5.932, 2.231, 22.805], [4.552, 9.689, 19.149], [2.03, 4.518, 17.627], [9.982, 4.058, 18.16], [4.052, 8.31, 13.428], [8.701, 0.478, 21.052], [0.727, 0.478, 20.863], [5.976, 0.478, 20.852], [9.132, 0.771, 18.31], [9.812, 5.732, 21.338], [6.256, 5.014, 12.107], [0.91, 2.114, 10.866], [6.382, 6.266, 18.494], [8.964, 7.953, 11.6], [9.444, 0.695, 13.762], [5.707, 1.641, 16.624], [8.263, 7.321, 16.398], [0.248, 6.786, 14.602], [8.815, 5.679, 15.031], [2.275, 4.76, 14.487], [7.766, 9.271, 15.788], [1.094, 7.319, 17.379], [3.201, 1.731, 10.523], [1.509, 9.041, 14.835], [5.276, 4.394, 14.32], [9.639, 7.828, 17.897]]}, "structure_after_r2SCAN": {"cell_angstrom": [10.5, 10.5, 28.0], "elements": "O O O O Si O Si O O O O O Si O O Si Si Si O Si Si O O O Si O Si O O Si O O O Si O O O O O Si Si O O Si O O O O O Si Si O O O O O O Si Si O Si O O O Si Si O O Si O O Si O O Hf Hf O O O O O O O O O Hf Hf O Hf O Hf Hf Hf Hf O O Hf O Hf O O O O O O O O Hf Hf O Hf Hf Hf O O O Hf O O O O O O Hf O Hf O O O O O O Hf Hf O O O Hf O O O O Hf Hf O Na Na Na In O O O In O In O O O Na In", "tags": "1011000011011110101110010000111011011111000100010111010000001110010100101121121211222112121112222122121112122222112222212112111112122121111222121111111111111111", "positions_angstrom": [[2.397, 6.982, 10.316], [8.443, 6.073, 7.676], [9.4, 9.259, 13.748], [5.264, 10.262, 11.726], [9.724, 2.888, 8.157], [2.887, 0.908, 7.862], [4.263, 3.494, 6.829], [10.034, 6.24, 5.666], [0.723, 9.347, 9.968], [9.331, 1.192, 11.788], [4.219, 4.968, 6.163], [10.236, 6.516, 9.995], [3.722, 1.711, 9.035], [4.579, 5.383, 10.088], [1.071, 5.407, 12.047], [7.697, 0.242, 5.687], [8.412, 2.151, 10.932], [8.454, 5.959, 6.043], [7.405, 0.708, 14.428], [2.287, 4.783, 12.974], [4.932, 5.914, 11.571], [3.634, 6.554, 8.024], [2.22, 6.694, 5.86], [9.15, 2.089, 9.447], [1.938, 1.7, 6.775], [7.77, 4.581, 5.452], [6.352, 8.117, 5.946], [4.83, 7.526, 5.802], [7.896, 5.654, 10.18], [5.994, 0.404, 10.403], [8.419, 3.625, 11.615], [3.028, 2.708, 6.073], [8.914, 8.733, 8.801], [9.107, 5.674, 9.109], [8.655, 2.882, 6.97], [6.876, 1.675, 10.826], [5.211, 7.521, 11.452], [3.72, 5.492, 12.553], [1.556, 0.408, 12.092], [7.815, 5.133, 11.76], [7.491, 9.409, 8.33], [9.236, 10.458, 5.243], [0.541, 7.594, 7.761], [1.586, 9.489, 11.37], [6.641, 9.567, 5.214], [3.904, 3.24, 8.422], [10.012, 4.357, 8.792], [6.901, 9.722, 9.789], [6.643, 8.289, 7.529], [3.218, 5.879, 9.398], [0.34, 8.52, 13.893], [3.14, 9.224, 10.984], [7.672, 0.173, 7.321], [0.893, 8.362, 12.335], [0.144, 10.117, 7.528], [0.609, 8.67, 5.36], [5.844, 3.1, 6.658], [0.024, 8.908, 8.609], [0.727, 7.261, 6.16], [7.322, 1.73, 5.135], [1.161, 5.938, 10.538], [2.222, 3.224, 12.618], [1.937, 4.836, 9.533], [1.306, 0.767, 5.603], [0.179, 10.134, 5.898], [4.375, 8.837, 11.95], [0.671, 2.4, 7.576], [8.554, 6.09, 12.798], [3.73, 6.478, 6.427], [7.495, 7.1, 5.4], [5.097, 0.862, 9.146], [7.357, 3.101, 6.041], [10.163, 5.242, 16.272], [7.197, 4.654, 15.263], [7.066, 7.969, 22.341], [3.6, 4.459, 18.485], [9.575, 10.348, 16.464], [8.214, 2.719, 22.769], [3.553, 0.571, 14.285], [8.54, 4.47, 20.956], [9.777, 2.805, 19.212], [7.17, 2.35, 18.75], [2.963, 6.215, 22.766], [0.566, 4.466, 20.763], [0.527, 9.718, 22.721], [2.49, 0.608, 18.825], [0.933, 0.518, 16.048], [8.215, 9.717, 22.769], [7.016, 3.714, 17.035], [5.814, 4.471, 20.756], [3.531, 9.134, 15.35], [3.279, 1.602, 12.575], [1.773, 7.436, 19.125], [7.066, 4.469, 22.342], [2.969, 9.722, 22.765], [5.773, 9.72, 22.71], [4.405, 9.721, 21.236], [10.192, 6.379, 19.07], [9.657, 9.719, 21.247], [2.968, 2.719, 22.765], [4.964, 2.444, 13.303], [3.285, 4.469, 20.948], [7.228, 10.458, 17.736], [9.503, 9.805, 19.116], [2.828, 10.527, 16.809], [3.29, 7.97, 20.956], [0.85, 1.357, 17.847], [4.405, 2.721, 21.235], [7.069, 0.968, 22.342], [0.524, 2.72, 22.724], [9.657, 2.72, 21.248], [1.819, 4.468, 22.346], [5.47, 1.188, 14.781], [0.47, 1.739, 14.629], [8.538, 7.972, 20.95], [5.768, 6.22, 22.713], [1.819, 7.969, 22.346], [5.816, 7.968, 20.754], [0.568, 7.972, 20.762], [8.854, 2.771, 16.844], [3.288, 0.972, 20.949], [5.155, 4.693, 17.416], [3.219, 7.304, 15.965], [1.823, 0.968, 22.347], [3.589, 6.351, 19.172], [5.733, 1.043, 18.454], [3.934, 2.464, 18.992], [5.467, 9.707, 15.552], [7.986, 5.098, 18.079], [0.521, 6.223, 22.714], [1.898, 9.347, 19.169], [8.211, 6.222, 22.765], [4.402, 6.218, 21.238], [1.528, 6.166, 15.982], [5.773, 2.722, 22.709], [4.4, 10.156, 19.073], [1.884, 4.89, 17.595], [9.844, 4.503, 18.127], [3.941, 8.564, 13.433], [8.541, 0.969, 20.956], [0.567, 0.968, 20.766], [5.816, 0.968, 20.756], [8.988, 1.219, 18.219], [9.653, 6.222, 21.241], [6.224, 5.129, 12.117], [0.854, 2.277, 10.941], [6.233, 6.697, 18.39], [8.951, 8.121, 11.632], [9.35, 0.904, 13.793], [5.589, 2.059, 16.538], [8.17, 7.668, 16.349], [0.18, 7.058, 14.554], [8.717, 6.013, 14.983], [2.221, 4.977, 14.535], [7.597, 9.594, 15.836], [0.985, 7.72, 17.302], [3.152, 1.819, 10.502], [1.404, 9.355, 14.797], [5.103, 4.666, 14.414], [9.514, 8.18, 17.892]]}, "run_times": ["melt and quench of 2 cells with the learned potential PET-MAD, 64 runs (160 atoms): 1,886 to 6,805 s each on 4 vCPUs (AMD EPYC, Intel Xeon).", "r²SCAN relaxation, 128 runs (160 atoms): 115 to 591 s each on 16 vCPUs (AMD EPYC, Intel Xeon).", "HSE06 single point, 4 runs (160 atoms): 429 to 851 s each on 16 vCPUs (AMD EPYC, Intel Xeon)."]}